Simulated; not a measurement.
{"material": "Fd-3m C(111) on R-3c InF₃(0001)", "family": "junctions of semiconductors and insulators", "design": {"substrate": "InF3", "film": "C", "fit": 1}, "method": "One abrupt interface between two stoichiometric slabs in vacuum, at 0 K, with the film strained to the substrate. Indices are on the axes of each space group's standard setting. Each crystal was relaxed beforehand in r²SCAN+rVV10 in VASP. The learned potential PET-MAD ranked its faces and endings, and with D3 chose the arrangement, and but for magnetic metals and some other magnets set the film's thinning and inner displacements and each slab's far face, which DFT holds as they are. r²SCAN+rVV10 in our DFT code (PAW, 480 eV, dipole correction) relaxed up to 6 Å on each side of the interface, and the same atoms of each slab alone, for up to three pairs of endings. The values are those of the pair with the highest work of separation less the cost of its two cuts, which is the potential's less what the bare slabs gain in DFT. A bare slab of diamond, Si, Ge or SiC is then run again, as a single point, from parallel spins on its atoms that lack a fourth neighbour. If that lowers it by over 0.02 J/m², the joined cell is run from the same start. A cell that spin lowers by over 0.005 J/m², and leaves with a force of over 0.3 eV/Å, is relaxed again with it, and each cell's lowest state counts. That is done for the first pair of endings, and for any other that trails it by less than the first's bare slabs gain plus 0.15 J/m², and their ranking then counts each joined cell's gain too. Band edges are those of the unstrained bulk crystals in HSE06, plus any spin–orbit shift, lined up by the atoms' potentials in each slab's middle, and followed to the interface along any field there. The spin–orbit shifts of InF₃ are from r²SCAN in VASP.", "check_against_measurements": {"summary": "The valence offsets were compared with published measurements on 103 pairs, whatever face was measured, and the conduction offsets on 40, many of them derived from measured gaps. They were 0.91 and 0.93 eV off (root mean square). Half of the valence offsets were within 0.38 eV, but 19 missed by over 1 eV, and the worst by 3.9 eV. Sorted afterwards, those with a face that is said to be made neutral by a partly filled plane, or with a warning of a field, did no better than predicting no change, and those with a gap of over 6 eV were about 1.2 eV off. The work and the dipole are unchecked. About a fifth of the library was added after this comparison: most of its magnets, ordered alloys and semimetals, every crystal of over 24 atoms, and those with Pr, Nd or a noble gas.", "properties": {"valence offset": {"bar": "missed, with a mean error in a change of 0.92 eV, against a bar of 0.35 and 1.76 for predicting no change", "least_change_taken_as_resolved": "0.95 eV"}, "conduction offset": {"bar": "missed, with a mean error in a change of 0.70 eV, against a bar of 0.35 and 1.42 for predicting no change", "least_change_taken_as_resolved": "0.95 eV"}}}, "known_limit": "Our DFT code often warns that a k-mesh, which is shifted off Γ, lacks the crystal's symmetry. For 107 bulk crystals with that warning, the HSE06 gaps were within 0.1 eV of VASP's. Its effect on the slabs is untested.", "warnings": ["Nothing tests how far the two crystals would react in time, or whether this interface could be grown. Other faces, endings or oxygen contents can give very different values."], "caution": "Some of these results are doubtful; see the notes after them.", "substrate": {"formula": "InF3", "space_group": "R-3c", "lattice_lengths_A": [5.083, 5.083, 14.821], "face": "(0001)", "cells_in_the_ending": 2, "outer_planes_before_relaxing": "In, F₆ at 1.2 Å, In₂ at 2.5 Å", "on_the_relaxed_bare_face": "each element's outermost atom lies at a depth of 0.0 Å for F and 0.8 Å for In", "hse06_gap_eV": 6.44, "r2scan_rvv10_gap_without_spin_orbit_coupling_eV": 5.04, "spin_orbit_coupling_included": true, "bare_ionisation_energy_eV": 11.15, "bare_electron_affinity_eV": 4.71}, "film": {"formula": "C", "space_group": "Fd-3m", "lattice_lengths_A": [3.559, 3.559, 3.559], "face": "(111)", "cells_in_the_ending": 1, "outer_planes_before_relaxing": "C, C at 0.5 Å, C at 2.1 Å, C at 2.6 Å", "note": "The lattice lengths are the unstrained crystal's, and the bare levels the strained film's.", "hse06_gap_eV": 5.3, "r2scan_rvv10_gap_without_spin_orbit_coupling_eV": 4.34, "spin_orbit_coupling_included": false, "bare_ionisation_energy_eV": null, "bare_electron_affinity_eV": null}, "fit": "8 cells of C(111) on 2 of InF₃(0001), with [10-1] along [11-20], in 44.7 Å² and 184 atoms; the film is strained by +1.0% and +1.0% in the plane and +0.0% along its normal", "values": {"valence_offset_eV": null, "conduction_offset_eV": null, "work_of_separation_J_per_m2": null, "shortest_distance_across_A": 1.4, "interface_dipole_eV": null, "alignment": null}, "standard_errors": {}, "definitions": {"valence_offset_eV": "The film's valence edge less the substrate's.", "conduction_offset_eV": "The film's conduction edge less the substrate's.", "work_of_separation_J_per_m2": "The energy to part the interface into two relaxed slabs, with the film still strained.", "shortest_distance_across_A": "The shortest distance between an atom of the substrate and one of the film.", "interface_dipole_eV": "How far joining raises the film's levels against the substrate's, from where a common vacuum level puts them."}, "search": ["InF₃(0001) is made neutral by a partly filled outer plane, and ends, before relaxing and in 2 cells of its face, in In, F₆ at 1.2 Å, In₂ at 2.5 Å", "C ends, before relaxing and in one cell of its face, in C, C at 0.5 Å, C at 2.1 Å, C at 2.6 Å", "the far face of C, away from the interface, is capped with hydrogen, which the count of atoms includes"], "other_endings": [], "bonding": "shortest distance across 1.40 Å (C–F, the film's atom first); contacts within 1.17 times their covalent radii and 0.7 Å of both atoms' shortest: C–F 4.5 per nm² at 1.40 Å, C–In 4.5 per nm² at 2.27–2.32 Å", "structure": {"cell_A": [[-2.541, 4.402, 0.0], [-7.624, -4.402, 0.0], [0.0, 0.0, 48.0]], "symbols": "In F F F F F F In In F F F F F F In In F F F F F F In In F F F F F F In In F F F F F F In In F F F F F F In In F F F F F F In In F F F F F F In C C C C C C C C C C C C C C H C C C C C C C C C C C C C C H C C C C C C C C C C C C C C H C C C C C C C C C C C C C C H C C C C C C C C C C C C C C H C C C C C C C C C C C C C C H C C C C C C C C C C C C C C H C C C C C C C C C C C C C C H", "substrate_atoms": 64, "positions_from_the_learned_potential_A": [[-4.9, -2.67, 7.77], [-5.33, 1.79, 7.0], [-2.08, 1.09, 6.86], [-4.35, -0.77, 7.18], [-6.88, -2.54, 7.02], [-7.57, -0.06, 6.76], [-2.8, 3.58, 6.87], [-2.24, -0.78, 7.71], [-8.66, -1.65, 7.61], [-3.27, -0.03, 9.41], [-6.12, 1.4, 9.38], [-3.45, 3.02, 9.26], [-8.6, -0.09, 9.11], [-0.88, 1.47, 9.27], [-5.87, -1.54, 9.3], [-5.06, -0.01, 10.49], [-0.01, 0.02, 10.53], [-1.67, 0.04, 11.73], [-1.74, 2.93, 11.73], [-4.21, 1.43, 11.73], [-6.76, 0.04, 11.73], [-4.28, -1.47, 11.73], [-6.76, -2.97, 11.73], [-2.54, 1.47, 12.97], [-7.62, 1.47, 12.97], [-3.41, 2.9, 14.2], [-3.35, 0.0, 14.2], [-8.49, -2.9, 14.2], [-5.95, -1.5, 14.2], [-8.43, 0.0, 14.2], [-5.95, 1.5, 14.2], [-5.08, 2.93, 15.44], [-7.62, -1.47, 15.44], [-9.3, -1.43, 16.67], [-6.82, -2.93, 16.67], [-1.67, -0.04, 16.67], [-4.21, -1.43, 16.67], [-4.28, 1.47, 16.67], [-6.76, -0.04, 16.67], [-10.17, 0.0, 17.91], [-5.08, 0.0, 17.91], [-0.87, 1.43, 19.14], [-3.35, 2.93, 19.14], [-8.49, 0.04, 19.14], [-5.95, 1.43, 19.14], [-5.89, -1.47, 19.14], [-3.41, 0.04, 19.14], [-2.52, 1.47, 20.35], [-7.64, 1.46, 20.3], [-6.7, -2.94, 21.69], [-6.82, 0.13, 21.7], [-9.19, -1.54, 21.63], [-4.12, 1.58, 21.7], [-1.74, 0.02, 21.69], [-4.28, -1.43, 21.47], [-7.5, -1.44, 22.82], [-2.7, -1.45, 22.75], [-7.56, 1.17, 25.92], [-8.44, -1.44, 24.54], [-5.66, -1.36, 23.83], [-3.22, -0.06, 24.14], [-5.59, 1.49, 24.1], [-3.73, 3.37, 25.91], [-4.97, -0.16, 25.42], [-2.47, -0.29, 40.14], [-3.74, 3.38, 39.66], [-3.74, 3.38, 38.12], [-5.01, 2.64, 37.6], [-5.01, 2.65, 36.07], [-2.47, -0.29, 35.55], [-2.47, -0.29, 34.01], [-3.74, 3.38, 33.5], [-3.74, 3.38, 31.96], [-5.01, 2.65, 31.44], [-5.01, 2.64, 29.89], [-2.47, -0.29, 29.39], [-2.48, -0.28, 27.76], [-3.74, 3.37, 27.29], [-2.47, -0.29, 41.24], [-2.47, 4.11, 40.14], [-8.82, -1.02, 39.66], [-8.82, -1.02, 38.12], [-2.47, 2.64, 37.6], [-2.47, 2.65, 36.07], [-2.47, 4.11, 35.55], [-2.47, 4.11, 34.01], [-8.82, -1.02, 33.5], [-8.82, -1.02, 31.96], [-2.47, 2.65, 31.44], [-2.46, 2.64, 29.89], [-2.46, 4.11, 29.39], [-2.45, 4.12, 27.75], [-8.81, -1.04, 27.44], [-2.47, 4.11, 41.24], [-3.74, 1.91, 40.14], [-2.47, 1.18, 39.66], [-2.47, 1.18, 38.12], [-3.74, 0.44, 37.6], [-3.74, 0.44, 36.07], [-3.74, 1.91, 35.55], [-3.74, 1.91, 34.01], [-2.47, 1.18, 33.5], [-2.47, 1.18, 31.96], [-3.74, 0.44, 31.44], [-3.74, 0.44, 29.9], [-3.74, 1.91, 29.39], [-3.73, 1.89, 27.76], [-2.45, 1.18, 27.45], [-3.74, 1.91, 41.24], [-1.2, 1.91, 40.14], [-7.55, -3.22, 39.66], [-7.55, -3.22, 38.12], [-1.2, 0.44, 37.6], [-1.2, 0.44, 36.07], [-1.2, 1.91, 35.55], [-1.2, 1.91, 34.01], [-7.55, -3.22, 33.5], [-7.55, -3.22, 31.96], [-1.2, 0.44, 31.44], [-1.2, 0.45, 29.89], [-1.2, 1.91, 29.53], [-1.19, 1.91, 27.52], [-7.55, -3.21, 27.44], [-1.2, 1.91, 41.24], [-6.28, -2.49, 40.14], [-7.55, 1.18, 39.66], [-7.55, 1.18, 38.12], [-8.82, 0.44, 37.6], [-8.82, 0.44, 36.07], [-6.28, -2.49, 35.55], [-6.28, -2.49, 34.01], [-7.55, 1.18, 33.5], [-7.55, 1.18, 31.96], [-8.82, 0.44, 31.44], [-8.82, 0.44, 29.89], [-6.27, -2.5, 29.39], [-6.29, -2.47, 27.76], [-7.56, 1.17, 27.32], [-6.28, -2.49, 41.24], [-6.28, 1.91, 40.14], [-5.01, 1.18, 39.66], [-5.01, 1.18, 38.12], [-6.28, 0.44, 37.6], [-6.28, 0.44, 36.07], [-6.28, 1.91, 35.55], [-6.28, 1.91, 34.01], [-5.01, 1.18, 33.5], [-5.01, 1.18, 31.96], [-6.28, 0.44, 31.44], [-6.28, 0.44, 29.9], [-6.28, 1.91, 29.39], [-6.26, 1.92, 27.78], [-5.01, 1.14, 27.36], [-6.28, 1.91, 41.24], [-7.55, -0.29, 40.14], [-6.28, -1.02, 39.66], [-6.28, -1.02, 38.12], [-7.55, -1.76, 37.6], [-7.55, -1.76, 36.07], [-7.55, -0.29, 35.55], [-7.55, -0.29, 34.01], [-6.28, -1.02, 33.5], [-6.28, -1.02, 31.96], [-7.55, -1.76, 31.44], [-7.55, -1.76, 29.89], [-7.55, -0.28, 29.4], [-7.54, -0.31, 27.76], [-6.25, -1.0, 27.34], [-7.55, -0.29, 41.24], [-5.01, -0.29, 40.14], [-3.74, -1.02, 39.66], [-3.74, -1.02, 38.12], [-5.01, -1.76, 37.6], [-5.01, -1.76, 36.07], [-5.01, -0.29, 35.55], [-5.01, -0.29, 34.01], [-3.74, -1.02, 33.5], [-3.74, -1.02, 31.96], [-5.01, -1.76, 31.44], [-5.01, -1.76, 29.91], [-5.01, -0.29, 29.42], [-5.01, -0.29, 27.89], [-3.77, -1.01, 27.34], [-5.01, -0.29, 41.24]], "relaxed_positions_A": [[-4.9, -2.67, 7.77], [-5.33, 1.79, 7.0], [-2.08, 1.09, 6.86], [-4.35, -0.77, 7.18], [-6.88, -2.54, 7.02], [-7.57, -0.06, 6.76], [-2.8, 3.58, 6.87], [-2.24, -0.78, 7.71], [-8.66, -1.65, 7.61], [-3.27, -0.03, 9.41], [-6.12, 1.4, 9.38], [-3.45, 3.02, 9.26], [-8.6, -0.09, 9.11], [-0.88, 1.47, 9.27], [-5.87, -1.54, 9.3], [-5.06, -0.01, 10.49], [-0.01, 0.02, 10.53], [-1.67, 0.04, 11.73], [-1.74, 2.93, 11.73], [-4.21, 1.43, 11.73], [-6.76, 0.04, 11.73], [-4.28, -1.47, 11.73], [-6.76, -2.97, 11.73], [-2.54, 1.47, 12.97], [-7.62, 1.47, 12.97], [-3.41, 2.9, 14.2], [-3.35, 0.0, 14.2], [-8.49, -2.9, 14.2], [-5.95, -1.5, 14.2], [-8.43, 0.0, 14.2], [-5.95, 1.5, 14.2], [-5.08, 2.93, 15.44], [-7.62, -1.47, 15.44], [-9.3, -1.43, 16.67], [-6.82, -2.93, 16.67], [-1.67, -0.04, 16.67], [-4.21, -1.43, 16.67], [-4.28, 1.47, 16.67], [-6.76, -0.04, 16.67], [-10.17, 0.0, 17.91], [-5.08, 0.0, 17.91], [-0.87, 1.43, 19.14], [-3.35, 2.93, 19.14], [-8.49, 0.04, 19.14], [-5.95, 1.43, 19.14], [-5.89, -1.47, 19.14], [-3.41, 0.04, 19.14], [-2.52, 1.47, 20.37], [-7.65, 1.46, 20.36], [-6.71, -2.9, 21.71], [-6.84, 0.08, 21.69], [-9.18, -1.5, 21.52], [-4.13, 1.59, 21.66], [-1.7, 0.01, 21.64], [-4.24, -1.44, 21.5], [-7.59, -1.43, 22.89], [-2.64, -1.43, 22.79], [-8.06, 0.92, 25.95], [-8.87, -1.61, 24.34], [-5.84, -1.3, 23.97], [-3.22, 0.08, 24.01], [-5.66, 1.49, 24.04], [-4.2, 3.13, 25.97], [-4.85, -0.08, 25.43], [-2.95, -0.52, 40.16], [-4.22, 3.14, 39.68], [-4.22, 3.14, 38.14], [-5.49, 2.41, 37.63], [-5.49, 2.41, 36.09], [-2.95, -0.52, 35.58], [-2.95, -0.52, 34.04], [-4.22, 3.14, 33.52], [-4.22, 3.14, 31.98], [-5.49, 2.41, 31.47], [-5.49, 2.41, 29.92], [-2.95, -0.53, 29.41], [-2.96, -0.53, 27.84], [-4.22, 3.14, 27.37], [-2.95, -0.52, 41.26], [-2.95, 3.88, 40.16], [-9.3, -1.26, 39.68], [-9.3, -1.26, 38.14], [-2.95, 2.41, 37.63], [-2.95, 2.41, 36.09], [-2.95, 3.88, 35.58], [-2.95, 3.88, 34.04], [-9.3, -1.26, 33.52], [-9.3, -1.26, 31.98], [-2.95, 2.41, 31.47], [-2.95, 2.41, 29.93], [-2.95, 3.88, 29.42], [-2.94, 3.88, 27.83], [-9.3, -1.26, 27.46], [-2.95, 3.88, 41.26], [-4.22, 1.68, 40.16], [-2.95, 0.94, 39.68], [-2.95, 0.94, 38.14], [-4.22, 0.21, 37.63], [-4.22, 0.21, 36.09], [-4.22, 1.68, 35.58], [-4.22, 1.68, 34.04], [-2.95, 0.94, 33.52], [-2.95, 0.94, 31.98], [-4.22, 0.21, 31.47], [-4.22, 0.21, 29.93], [-4.22, 1.68, 29.42], [-4.23, 1.67, 27.85], [-2.95, 0.94, 27.47], [-4.22, 1.68, 41.26], [-1.68, 1.68, 40.16], [-8.03, -3.46, 39.68], [-8.03, -3.46, 38.14], [-1.68, 0.21, 37.63], [-1.68, 0.21, 36.09], [-1.68, 1.68, 35.58], [-1.68, 1.68, 34.04], [-8.03, -3.46, 33.52], [-8.03, -3.46, 31.98], [-1.68, 0.21, 31.47], [-1.68, 0.21, 29.93], [-1.68, 1.68, 29.43], [-1.68, 1.68, 27.8], [-8.03, -3.46, 27.45], [-1.68, 1.68, 41.26], [-6.76, -2.73, 40.16], [-8.03, 0.94, 39.68], [-8.03, 0.94, 38.14], [-9.3, 0.21, 37.63], [-9.3, 0.21, 36.09], [-6.76, -2.73, 35.58], [-6.76, -2.73, 34.04], [-8.03, 0.94, 33.52], [-8.03, 0.94, 31.98], [-9.3, 0.21, 31.47], [-9.3, 0.21, 29.92], [-6.76, -2.73, 29.42], [-6.77, -2.72, 27.83], [-8.03, 0.94, 27.34], [-6.76, -2.73, 41.26], [-6.76, 1.68, 40.16], [-5.49, 0.94, 39.68], [-5.49, 0.94, 38.14], [-6.76, 0.21, 37.63], [-6.76, 0.21, 36.09], [-6.76, 1.68, 35.58], [-6.76, 1.68, 34.04], [-5.49, 0.94, 33.52], [-5.49, 0.94, 31.98], [-6.76, 0.21, 31.47], [-6.76, 0.21, 29.93], [-6.76, 1.68, 29.4], [-6.75, 1.68, 27.8], [-5.49, 0.92, 27.36], [-6.76, 1.68, 41.26], [-8.03, -0.52, 40.16], [-6.76, -1.26, 39.68], [-6.76, -1.26, 38.14], [-8.03, -1.99, 37.63], [-8.03, -1.99, 36.09], [-8.03, -0.52, 35.58], [-8.03, -0.52, 34.04], [-6.76, -1.26, 33.52], [-6.76, -1.26, 31.98], [-8.03, -1.99, 31.47], [-8.03, -1.99, 29.92], [-8.03, -0.52, 29.42], [-8.03, -0.53, 27.83], [-6.76, -1.26, 27.48], [-8.03, -0.52, 41.26], [-5.49, -0.52, 40.16], [-4.22, -1.26, 39.68], [-4.22, -1.26, 38.14], [-5.49, -1.99, 37.63], [-5.49, -1.99, 36.09], [-5.49, -0.52, 35.58], [-5.49, -0.52, 34.04], [-4.22, -1.26, 33.52], [-4.22, -1.26, 31.98], [-5.49, -1.99, 31.47], [-5.49, -1.99, 29.93], [-5.49, -0.52, 29.44], [-5.49, -0.53, 27.89], [-4.24, -1.25, 27.34], [-5.49, -0.52, 41.26]], "largest_force_eV_per_A": 0.089}, "spins_of_the_dangling_bonds": ["from a start with parallel spins, and in our DFT code's spheres, the 8 atoms with dangling bonds on C's joining face keep 0.37 to 0.38 µB when it's bare, and 0.01 to 0.37 µB in the joined cell", "spin on the dangling bonds of its joining face lowers C's bare slab by 1.23 J/m², once it's relaxed again", "starting the dangling bonds with spin lowers the joined cell by 0.50 J/m², once it's relaxed again"], "notes_on_the_results": {"warnings": ["The joined cell's net moment isn't a whole number, so some of its states are partly filled in r²SCAN, and the offsets depend on how.", "The slab of InF₃ carries a field. The values are less sure for that.", "InF₃'s bare levels, and so the dipole, are those of its partly filled plane, and may be far from a real surface's. So may the line-up, where the crystals hardly bond.", "Alone, the slab of C has states deep in its gap, as a face that isn't fully reconstructed does. Its bare levels, the dipole and the work may therefore be far from a real surface's, and so may the line-up where the crystals hardly bond.", "The joined cell has rearranged, moving an atom of F in InF₃ by 2.1 Å, and another search could end elsewhere.", "The crystals have begun to react or mix, and the values include that. These atoms have lost at least half of their shortest bonds to their own crystal, and are bonded to the other: 2 F of InF₃ (from In to C).", "Alone, the slab of InF₃ has rearranged, moving an atom of In by 2.2 Å. Its bare levels are that slab's, and the work is measured against it.", "The calculated cell of InF₃ differs in shape from its measured one by over 5%, so the fit and the strains may not be the real crystal's.", "The dangling bonds' spins were started only in the collinear ways that the method names, on structures that were found without them. r²SCAN often favours magnetism too much, and the real face may have none."], "why_null": "Values of bare_ionisation_energy_eV, bare_electron_affinity_eV, valence_offset_eV, conduction_offset_eV, work_of_separation_J_per_m2, interface_dipole_eV and alignment that aren't known to be sound are left out."}, "run_times": ["structure search with the learned potential PET-MAD and D3 (184 atoms): 1,039 s on 16 vCPUs (AMD EPYC).", "r²SCAN+rVV10 potentials and edges of a bulk crystal in our DFT code, 2 runs (2 to 8 atoms): 7 to 10 s each on 16 vCPUs (AMD EPYC).", "HSE06 band edges of a bulk crystal in our DFT code, 2 runs (2 to 8 atoms): 4 to 8 s each on 16 vCPUs (AMD EPYC, Intel Xeon).", "r²SCAN+rVV10 relaxation of a slab in our DFT code, 6 runs (64 to 184 atoms): 59 to 1,359 s each on 16 vCPUs (AMD EPYC, Intel Xeon).", "r²SCAN+rVV10 single point of a slab in our DFT code, 3 runs (64 to 184 atoms): 46 to 205 s each on 16 vCPUs (AMD EPYC, Intel Xeon).", "r²SCAN+rVV10 single point of a slab, from further starts of its spins, in our DFT code, 4 runs (120 to 184 atoms): 66 to 1,073 s each on 16 vCPUs (AMD EPYC, Intel Xeon).", "r²SCAN+rVV10 relaxation of a slab, from further starts of its spins, in our DFT code, 5 runs (120 to 184 atoms): 457 to 3,726 s each on 16 vCPUs (Intel Xeon).", "HSE06 band edges of InF₃, at listed points and over the zone, in our DFT code (8 atoms): 15 s on 16 vCPUs (Intel Xeon).", "HSE06 band edges of C, at listed points and over the zone, in our DFT code (2 atoms): 6 s on 16 vCPUs (AMD EPYC)."]}